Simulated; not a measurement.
{"formula": "Gd(NO3)3·6H2O", "space_group": "P-1", "property": "Bader charges", "method": {"name": "r²SCAN+rVV10, with Bader's analysis of the density", "program": "our DFT code", "known_error": "In our tests on over 100 crystals, our DFT code's and VASP's mean charges of an element differed by 0.01 e in the median, and by about 0.3 e at most, in perchlorates, where our DFT code's match a calculation with all the electrons."}, "notes": ["Sites are numbered by element in the order of the structure's list, and are given only where an element's atoms differ by 0.05 e or more.", "A Bader charge is not an oxidation state: in a salt it's usually smaller, and in an alloy it also counts how the atoms share the space.", "Our own script averages the atoms' charges, and gives any maximum of the density on a bond between two like atoms of a non-metal or metalloid to those atoms.", "The remaining notes are on the crystal's structure and ground state.", "In a crystal of molecules, the gap in r²SCAN+rVV10 was typically 35 to 45% narrower than by G₀W₀ in our tests.", "r²SCAN+rVV10 can choose the wrong magnetic order, or give one to a crystal that really has none."], "caution": "The crystal's structure or ground state is in some doubt; see the notes after the results.", "values": {"mean_charges_e": {"N": 0.89, "H": 0.64, "Gd": 2.3, "O": -0.84}, "charges_of_unlike_sites_e": {"O1": -0.54, "O2": -0.5, "O3": -0.65, "O4": -0.61, "O5": -0.58, "O6": -0.6, "O7": -0.59, "O8": -0.54, "O9": -1.27, "O10": -1.27, "O11": -0.53, "O12": -1.29, "O13": -1.23, "O14": -1.23, "O15": -1.24}, "mean_basin_volumes_Å3": {"N": 5.7, "H": 1.8, "Gd": 13.7, "O": 15.8}}, "structure": {"cell": {"a": 6.544, "b": 8.873, "c": 11.466, "alpha": 70.6, "beta": 89.46, "gamma": 69.67}, "sites": [["N", "2i", 0.078, 0.16, 0.0054], ["N", "2i", 0.0802, 0.1782, 0.6794], ["N", "2i", 0.1842, 0.2642, 0.3157], ["H", "2i", 0.1851, 0.5363, 0.9949], ["H", "2i", 0.2218, 0.5219, 0.4916], ["H", "2i", 0.2256, 0.8359, 0.4383], ["H", "2i", 0.2745, 0.8294, 0.8896], ["H", "2i", 0.3089, 0.7245, 0.1601], ["H", "2i", 0.3742, 0.6823, 0.6352], ["H", "2i", 0.3901, 0.6726, 0.7765], ["H", "2i", 0.3783, 0.8845, 0.1139], ["H", "2i", 0.3871, 0.3633, 0.0254], ["H", "2i", 0.4275, 0.3505, 0.552], ["H", "2i", 0.3969, 0.903, 0.4712], ["H", "2i", 0.451, 0.8766, 0.8102], ["Gd", "2i", 0.1972, 0.4156, 0.7711], ["O", "2i", -0.0006, 0.0791, 0.0913], ["O", "2i", 0.0442, 0.0783, 0.6378], ["O", "2i", 0.047, 0.7003, 0.0778], ["O", "2i", 0.0611, 0.6732, 0.3374], ["O", "2i", 0.0812, 0.328, 0.392], ["O", "2i", 0.1116, 0.3448, 0.2012], ["O", "2i", 0.2607, 0.1385, 0.7421], ["O", "2i", 0.2779, 0.1091, 0.9965], ["O", "2i", 0.2747, 0.4561, 0.9578], ["O", "2i", 0.3076, 0.4411, 0.5703], ["O", "2i", 0.3481, 0.1319, 0.3491], ["O", "2i", 0.3799, 0.6087, 0.7222], ["O", "2i", 0.3702, 0.798, 0.4848], ["O", "2i", 0.42, 0.7798, 0.8658], ["O", "2i", 0.4268, 0.7641, 0.1677]], "relaxed_in": "r²SCAN+rVV10", "starting_structure": "a measured one from the Crystallography Open Database"}, "ground_state": {"method": "r²SCAN+rVV10", "program": "our DFT code", "energy_above_hull_meV_per_atom": 0, "magnetic_order": "ferromagnetic", "kind_of_order_is_decided_in_this_method": false}, "notes_on_the_results": {"notes": ["The remaining notes are on the crystal's structure and ground state.", "Its volume ends 5% smaller than in the measured structure from which it began. The calculation leaves out thermal and zero-point expansion.", "The magnetic order is undecided, since the lowest states are too close to rank with confidence."]}, "run_times": {"this_property": ["Our DFT code, r²SCAN+rVV10 single point with Bader charges (62 atoms, 72 k-points, spin-polarised): 3.7 min on 16 vCPUs (Intel Xeon)."]}}